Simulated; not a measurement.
{"formula": "NbAs", "space_group": "P-6m2", "property": "phonon-limited electrical resistivity", "method": {"name": "Harmonic phonons and their coupling to the electrons by linear response in r²SCAN, without spin–orbit coupling, and then the Boltzmann equation, whose result our own script scales to the converged plasma energy", "program": "dft", "known_error": "In our tests it gave 0.35 to 1.6 times the measured resistivities of 37 compounds, and typically 0.85 times."}, "notes": ["The mesh of phonons stands for a supercell 14 Å wide. The electrons' smearing of 0.4 eV, with which the phonons were calculated, can hide a weak charge-density wave. For the sums over the Fermi surface, the phonons and their coupling were interpolated onto a much denser mesh.", "The resistivity that is given without an axis is the inverse of the conductivity's mean over directions, the mean free path is a mean too, and the plasma energy a root mean square.", "In our tests on 20 superconductors, λ in r²SCAN was typically 1.5 times the value inferred from experiment."], "structure": {"cell": {"a": 3.427, "c": 3.461}, "sites": [["Nb", "1a", 0, 0, 0], ["As", "1d", "1/3", "2/3", 0.5]], "relaxed_in": "r²SCAN", "starting_structure": "a calculated one from the Alexandria database"}, "values": {"resistivity_300K_microohm_cm": 26, "resistivity_by_axis_300K_microohm_cm": {"a": 40, "c": 15}, "resistivity_rise_300K_percent_per_K": 0.39, "resistivity_77K_microohm_cm": 2.9, "resistivity_of_8nm_wire_along_best_of_three_axes_300K_microohm_cm": null, "current_weighted_mean_free_path_300K_nm": 22, "drude_lifetime_300K_fs": 49, "electronic_thermal_conductivity_by_wiedemann_franz_300K_W_per_m_K": 28, "plasma_energy_eV": 2.0, "plasma_energy_by_axis_eV": {"a": 1.7, "c": 2.4}, "root_mean_square_fermi_speed_1e6_m_per_s": 0.38, "states_of_both_spins_at_fermi_level_per_eV_per_atom": 0.18, "electron_phonon_coupling_lambda": 0.08, "transport_electron_phonon_coupling": 0.1, "phonon_energy_below_which_half_of_the_transport_coupling_lies_meV": 26, "phonon_energy_below_which_half_of_the_resistivity_at_77K_lies_meV": 18}, "measured": ["Measured on NbAs (I41md): resistivity 35 μΩ cm (single crystal, 300 K, electrical transport).", "Measured on NbAs (I41md): resistivity 281 μΩ cm (polycrystal, 300 K, four-probe)."], "ground_state": {"method": "r²SCAN", "program": "dft", "energy_above_hull_meV_per_atom": 6, "magnetic_order": "none"}, "notes_on_the_results": {"notes": ["In μΩ cm, the resistivity is 1207 times the transport coupling, λ_tr, over the square of the plasma energy in eV, times 0.92 for how fully 300 K excites the phonons, and times 0.89 for the rest: the current favours the states that scatter least, and the bands change within kT of the Fermi level. The rise with temperature and the value at 77 K are by Ziman's formula, which at 77 K lay 10 to 80% above the full Boltzmann equation in our tests.", "A square wire 8 nm wide along c, the best of three directions at right angles, would have 37.9 μΩ cm, if its walls scatter every electron diffusely. That isn't converged, so it isn't among the values.", "The mean free path isn't scaled to the converged plasma energy, and its convergence with the mesh for the Fermi surface wasn't checked. With an eighth of the points on the mesh for the Fermi surface, the resistivity comes out 16% lower, and changes by up to 21% along single directions, and the wire's differs by 62%. The density of states on the mesh for the Fermi surface is 4% above the converged one, so λ is probably about as much too high. The figure that is given for the states at the Fermi level is the converged one, and not the mesh's. The phonons' own mesh wasn't refined.", "The remaining notes are on the crystal's structure and ground state.", "The crystal lies 6 meV per atom above another structure of this formula, a measured one (COD 1537320) in space group I4_1md."]}, "run_times": {"this_property": ["r²SCAN single point (2 atoms, 7×7×7 k-mesh): 5 s on 4 vCPUs (AMD EPYC).", "r²SCAN relaxation, 2 runs (2 atoms): 9 s (15×15×15 k-mesh, 3 steps) and 12 s (19×19×19 k-mesh, 2 steps) on 4 vCPUs (AMD EPYC).", "r²SCAN DFPT electron–phonon coupling with its ground state, Boltzmann resistivity and Eliashberg equations (2 atoms, 12×12×12 k-mesh, 4×4×4 q-mesh, 28×28×28 fine k- and q-mesh): 14 min on 16 vCPUs (AMD EPYC).", "Together these used 3.8 vCPU-hours."]}}